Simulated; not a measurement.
{"formula": "AgAuF4", "space_group": "Fddd", "property": "electric field gradients and quadrupole couplings", "method": {"name": "r²SCAN", "program": "dft", "known_error": "These runs use's own PAW data, which differ from the ground state's."}, "notes": ["The gradients are for atoms at rest. Vzz is the tensor's principal value of largest size. A coupling is the size of eQVzz/h, for the isotope's tabulated quadrupole moment Q (Stone, IAEA, INDC(NDS)-0833, 2021).", "Spin–orbit coupling is left out, which can move the gradients at and beside Au. In our tests it moved some heavy elements' by next to nothing, and Bi's in Bi₂Se₃ by over half.", "The remaining notes are on the crystal's structure and ground state.", "r²SCAN puts Cu's and Ag's filled d levels too high, so such a compound's gap is typically 1 to 2 eV too narrow, and can close."], "structure": {"origin_choice": 2, "cell": {"a": 7.063, "b": 9.338, "c": 10.94}, "sites": [["Ag", "8a", 0.125, 0.125, 0.125], ["Au", "8b", 0.125, 0.125, 0.625], ["F", "32h", 0.0781, 0.3621, 0.9954]], "relaxed_in": "r²SCAN", "starting_structure": "a calculated one from the Alexandria database"}, "values": {"sites": {"Ag": {"Vzz_1e21_V_per_m2": -3.77, "asymmetry": 0.05}, "Au": {"Vzz_1e21_V_per_m2": -28.1, "asymmetry": 0.27, "Vzz_axis": "along b", "isotope": "197Au", "quadrupole_coupling_size_MHz": 371, "highest_NQR_line_MHz": 188}, "F": {"Vzz_1e21_V_per_m2": 20.7, "asymmetry": 0.1}}}, "ground_state": {"method": "r²SCAN", "program": "dft", "energy_above_hull_meV_per_atom": 41, "magnetic_order": "none"}, "notes_on_the_results": {"notes": ["By Löwdin's projections in the DFT code, Au's d orbitals hold 8.85 electrons, and dxy + dx²−y² − (dxz + dyz)/2 − dz² is −0.90, with z along the axis of Vzz. These counts move charge from anions to cations, so they compare only between sites with like neighbours, and to about 0.03 electron. A positive imbalance makes Vzz more positive, but uneven p orbitals, which aren't counted, often outweigh it.", "The gradient at Au is less sure than the known error says. Those of linear gold(I) were 11 to 38% too small, and those of square-planar gold(III) up to 1.9 mm/s off, most of all where the measured one is near zero.", "The remaining notes are on the crystal's structure and ground state.", "The crystal lies 41 meV per atom above another structure of this formula, a measured one (COD 4331391) in space group I4/mcm."]}, "run_times": {"this_property": ["r²SCAN single point with electric field gradients (12 atoms, 245 k-points): 14 s on 4 vCPUs (Intel Xeon).", "r²SCAN single point (12 atoms, 245 k-points): 15 s on 4 vCPUs (AMD EPYC).", "Together these used 1.9 vCPU-minutes."]}}